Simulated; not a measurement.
{"formula": "C14H14O4", "space_group": "P2_1", "property": "Bader charges", "method": {"name": "r²SCAN+rVV10, with Bader's analysis of the density", "program": "our DFT code", "known_error": "In our tests on over 100 crystals, our DFT code's and VASP's mean charges of an element differed by 0.01 e in the median, and by about 0.3 e at most, in perchlorates, where our DFT code's match a calculation with all the electrons."}, "notes": ["Sites are numbered by element in the order of the structure's list, and are given only where an element's atoms differ by 0.05 e or more.", "A Bader charge is not an oxidation state: in a salt it's usually smaller, and in an alloy it also counts how the atoms share the space.", "Our own script averages the atoms' charges, and gives any maximum of the density on a bond between two like atoms of a non-metal or metalloid to those atoms.", "The remaining notes are on the crystal's structure and ground state.", "In a crystal of molecules, the gap in r²SCAN+rVV10 was typically 35 to 45% narrower than by G₀W₀ in our tests."], "values": {"mean_charges_e": {"C": 0.27, "H": 0.06, "O": -1.16}, "charges_of_unlike_sites_e": {"C1": 0.47, "C2": 1.02, "C3": -0.04, "C4": -0.03, "C5": -0.06, "C6": -0.04, "C7": 1.01, "C8": 0.03, "C9": -0.05, "C10": -0.04, "C11": -0.05, "C12": 1.03, "C13": -0.01, "C14": 0.49, "O1": -1.22, "O2": -1.11, "O3": -1.12, "O4": -1.18}, "mean_basin_volumes_Å3": {"C": 8.8, "H": 6.3, "O": 15.8}}, "structure": {"cell": {"a": 9.129, "b": 5.851, "c": 10.353, "beta": 92.1}, "sites": [["C", "2a", 0.0053, -0.0036, 0.2962], ["C", "2a", 0.0188, 0.2743, 0.6337], ["C", "2a", 0.1484, 0.2241, 0.0251], ["C", "2a", 0.174, 0.1932, 0.6343], ["C", "2a", 0.2114, 0.0198, 0.9861], ["C", "2a", 0.2166, 0.3518, 0.1235], ["C", "2a", 0.2395, 0.6092, 0.6838], ["C", "2a", 0.2876, 0.3835, 0.6218], ["C", "2a", 0.3441, 0.9484, 0.0424], ["C", "2a", 0.3479, 0.2777, 0.1819], ["C", "2a", 0.414, 0.077, 0.1398], ["C", "2a", 0.4344, 0.8587, 0.3901], ["C", "2a", 0.4344, 0.3277, 0.6916], ["C", "2a", 0.4389, 0.5, 0.8067], ["H", "2a", 0.0475, 0.1248, 0.3657], ["H", "2a", 0.0466, 0.2833, 0.9796], ["H", "2a", 0.0891, 0.9703, 0.225], ["H", "2a", 0.1595, 0.915, 0.9111], ["H", "2a", 0.1673, 0.5096, 0.1558], ["H", "2a", 0.187, 0.0623, 0.5609], ["H", "2a", 0.1914, 0.1093, 0.7287], ["H", "2a", 0.2058, 0.7379, 0.6128], ["H", "2a", 0.3059, 0.4151, 0.5198], ["H", "2a", 0.3313, 0.7808, 0.3509], ["H", "2a", 0.3781, 0.4223, 0.8851], ["H", "2a", 0.3951, 0.7929, 0.009], ["H", "2a", 0.4008, 0.3754, 0.2593], ["H", "2a", 0.4377, 0.1533, 0.7295], ["O", "2a", 0.0838, 0.6656, 0.4134], ["O", "2a", 0.1232, 0.573, 0.7709], ["O", "2a", 0.359, 0.6926, 0.7563], ["O", "2a", 0.4344, 0.9637, 0.4908]], "relaxed_in": "r²SCAN+rVV10", "starting_structure": "a measured one from the Crystallography Open Database"}, "ground_state": {"method": "r²SCAN+rVV10", "program": "our DFT code", "energy_above_hull_meV_per_atom": 233, "magnetic_order": "none"}, "notes_on_the_results": {"notes": ["The remaining notes are on the crystal's structure and ground state.", "Its volume ends 6% smaller than in the measured structure from which it began. The calculation leaves out thermal and zero-point expansion."]}, "run_times": {"this_property": ["Our DFT code, r²SCAN+rVV10 single point with Bader charges (64 atoms, 72 k-points): 95 s on 16 vCPUs (Intel Xeon)."]}}